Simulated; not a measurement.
{"formula": "Nb4Co5As5", "space_group": "I-4", "property": "orbital make-up of the electronic states", "method": {"name": "r²SCAN, with Löwdin's projections of the states", "program": "our DFT code", "known_error": "In our tests on 61 crystals, our DFT code and VASP agreed within 0.05 eV on a centre and 1 point on a share nine times in ten, but another choice of orbitals often changes a share by 10 to 60% of itself, and typically moves a centre by 0.1 eV, or by 0.3 for an early metal's d and 0.7 for a metal's p."}, "notes": ["Our DFT code projects the states on free atoms' orbitals, made orthogonal by Löwdin's method, and our own script averages over energy, so counts and shares are approximate.", "A shell's centre is the mean energy of the middle 80% of its filled states, over all its element's atoms, and its marks are the means around their 10% and 90% points. Its count includes its share of the bonds, so a formally empty shell has one too.", "Energies are from the valence-band top, and states are counted down to −12 eV, or −17 for Nb 4d, As 4s and As 4p. A shell may have gaps between its marks, so its centre is a mean and needn't be a level. Weight in a distant band can pull a mark far out, and the centre too.", "The shares of the highest filled and the lowest empty state are means over any states that are degenerate with them. Those within 0.3 eV can differ, since a flatter band nearby can outweigh that state.", "The rest of the states lies in shells that aren't named, such as most elements' outer s, or in no orbital, as between the atoms. Most metals' empty p shells aren't projected on, so their neighbours' counts and shares take in part of that weight.", "The remaining notes are on the crystal's structure and ground state.", "The gap in r²SCAN is typically 20 to 30% too narrow, by our tests."], "values": {"filled_shells": {"Nb 4d": {"electrons_per_atom": 4.3, "centre_eV": -2.64, "lower_mark_eV": -6.3, "upper_mark_eV": -0.7}, "Co 3d": {"electrons_per_atom": 8.0, "centre_eV": -1.72, "lower_mark_eV": -3.7, "upper_mark_eV": -0.5}, "As 4s": {"electrons_per_atom": 1.5, "centre_eV": -11.56, "lower_mark_eV": -12.2, "upper_mark_eV": -8.3}, "As 4p": {"electrons_per_atom": 3.7, "centre_eV": -3.74, "lower_mark_eV": -5.5, "upper_mark_eV": -1.0}}, "shares_within_0.3_eV_of_the_valence_band_top_percent": {"Co 3d": 64, "Nb 4d": 15, "As 4p": 15, "As 4s": 1, "the rest": 4}, "shares_within_0.3_eV_of_the_conduction_band_bottom_percent": {"Nb 4d": 44, "Co 3d": 42, "As 4p": 10, "As 4s": 2, "the rest": 2}, "shares_of_the_highest_filled_state_percent": {"Co 3d": 65, "As 4p": 17, "Nb 4d": 13, "the rest": 4}, "shares_of_the_lowest_empty_state_percent": {"Co 3d": 45, "Nb 4d": 44, "As 4p": 9, "As 4s": 1, "the rest": 1}}, "structure": {"cell": {"a": 8.86, "c": 5.655}, "sites": [["Nb", "8g", 0.098, 0.2004, 0.2522], ["Co", "2a", 0, 0, 0], ["Co", "8g", 0.106, 0.7093, 0.4871], ["As", "2c", 0, 0.5, 0.25], ["As", "8g", 0.0944, 0.2127, 0.7516]], "relaxed_in": "r²SCAN", "starting_structure": "a calculated one from the Open Quantum Materials Database"}, "ground_state": {"method": "r²SCAN", "program": "our DFT code", "energy_above_hull_meV_per_atom": 0, "magnetic_order": "none"}, "run_times": {"this_property": ["Our DFT code, r²SCAN single point with density of states (14 atoms, 6×6×6 k-mesh, 12×12×12 k-mesh for the density of states): 1.7 min on 16 vCPUs (AMD EPYC)."]}}